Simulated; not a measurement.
{"formula": "LaEu2TaO6", "space_group": "C2/m", "property": "effective masses", "method": {"name": "r²SCAN without spin–orbit coupling or phonons, as the bare bands' conductivity masses, averaged over each edge's carriers at 300 K", "program": "The DFT code and BoltzTraP2 26.3.1", "known_error": "We have no test on magnets or on bands as narrow as its holes', whose masses depend strongly on the functional, and whose real carriers often hop as small polarons."}, "notes": ["A carrier's mass is the harmonic mean over directions.", "The distance to the next band is the least at one k-point, among the states within 0.1 eV of the edge.", "A density-of-states mass is that of one band with both spins which would hold as many carriers.", "The moments are held in their order, which a real crystal may have lost at 300 K. Another order, even of nearly the same energy, can halve or double a heavy mass.", "Values are capped at 50 mₑ. A heavier mass is only rough, and the interpolation's noise can make it far too light.", "r²SCAN puts europium's filled 4f states too high, so the holes here may be theirs where a real crystal's aren't.", "Coordinates of k are in the reciprocal axes of the conventional cell.", "The remaining notes are on the crystal's structure and ground state.", "r²SCAN can make the volume of a compound of divalent Eu 5% too small.", "r²SCAN puts europium's filled 4f states too high, so the real gap may be much wider than r²SCAN's.", "The ground state's two gaps alone don't show whether spin–orbit coupling has inverted the bands.", "With spin–orbit coupling a gap in r²SCAN is usually too narrow, unless the bands are inverted, so it needn't be nearer the real one than the gap without.", "r²SCAN can choose the wrong magnetic order, or give one to a crystal that really has none."], "caution": "Some of these results are doubtful; see the notes after them.", "structure": {"cell": {"a": 10.128, "b": 5.934, "c": 5.993, "beta": 123.63}, "sites": [["La", "2a", 0, 0, 0], ["Eu", "4i", 0.2458, 0, 0.72], ["Ta", "2d", 0, 0.5, 0.5], ["O", "4i", 0.2803, 0, 0.1635], ["O", "8j", 0.0689, 0.265, 0.3461]], "relaxed_in": "r²SCAN", "starting_structure": "a calculated one from the Alexandria database"}, "values": {"electron_mass_mₑ": 0.75, "electron_masses_by_direction_mₑ": {"along b": 0.59, "at 3° from c": 0.67, "at 3° from the normal to the bc plane": 1.2}, "electron_density_of_states_mass_mₑ": 0.47, "effective_density_of_conduction_states_at_300_K_per_cm3": 8.1e+18, "conduction_bottom_at": "Γ", "distance_to_the_next_conduction_band_of_its_spin_eV": 0.41, "distance_to_the_conduction_bottom_of_the_other_spin_eV": 0.24, "hole_mass_mₑ": "over 50", "hole_masses_by_direction_mₑ": {"along c": 45, "along b": "over 50", "normal to the bc plane": "over 50"}, "hole_density_of_states_mass_mₑ": 29, "effective_density_of_valence_states_at_300_K_per_cm3": 3.9e+21, "valence_top_at": "zone-boundary point k = (0.5, 0.5, 0)", "distance_to_the_next_valence_band_of_its_spin_eV": 0.0, "distance_to_the_valence_top_of_the_other_spin_eV": "over 3"}, "ground_state": {"method": "r²SCAN", "program": "dft", "energy_above_hull_meV_per_atom": 58, "magnetic_order": "ferromagnetic", "kind_of_order_is_decided_in_this_method": false}, "notes_on_the_results": {"notes": ["Spin–orbit coupling, which is left out, takes much of r²SCAN's gap, so the real masses may be far from these, and even several times lighter.", "Holes, whose edge lies at the zone-boundary point k = (0.5, 0.5, 0): 45.4 mₑ along c, 95 along b and 110 normal to the bc plane, with a harmonic mean of 72. Their density-of-states mass, that of one band with both spins which would hold as many carriers as all their valleys do, is 29.1 mₑ. At the edge's own wavevector, the next band of its spin lies 0.03 eV lower. Among the states within 0.1 eV of the edge, that vertical distance falls to zero. The other spin's edge lies about 3.62 eV lower.", "The gap of these bands, 0.33 eV, is well under HSE06's, 1.99, so their edges may be other states than the real ones, or have other shapes.", "A check of the slopes at some points suggests that the interpolation makes the holes about 10% too heavy.", "The remaining notes are on the crystal's structure and ground state.", "Another structure of this formula, one built by analogy with a form of Ca₂LaTaO₆, in space group Pc, lies 29 meV per atom below the crystal.", "Going by its formulas, the lowest mixture of competing phases holds more trivalent Eu than the crystal does. r²SCAN binds that ion too weakly, and so puts the crystal too low against that mixture.", "The magnetic order is undecided, since the lowest states are too close to rank with confidence.", "The gap depends on the order: in r²SCAN and on the same k-points, another state, with opposed spins and no net moment, has a gap that is 0.13 eV wider."]}, "run_times": {"this_property": ["r²SCAN single point with band energies, 5 runs (10 atoms, 294 k-points, spin-polarised): from 14 s (bands at 100 k-points) to 32 s (bands at 320 k-points) on 16 vCPUs (Intel Xeon), summing to 1.9 min.", "BoltzTraP2, band interpolation and Boltzmann transport (10 atoms, 17 bands, 409 irreducible k-points): 11 s on 4 vCPUs (AMD EPYC).", "Together these used 31 vCPU-minutes."]}}